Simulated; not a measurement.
{"formula": "Cs3SbS4·H2O", "space_group": "P2_1/c", "property": "surface energy and band edges", "of": {"face": "(1 0 0)", "termination": "S, with Cs at 0.27 Å beneath it as cut"}, "method": {"name": "r²SCAN+rVV10 on a slab, with HSE06 for the band edges that are marked so", "program": "dft", "known_error": "In our tests on ten faces, ionisation energies were on average 0.4 eV off in HSE06 and 0.8 in r²SCAN, and up to 1.1 and 1.7 too low (MgO), and seven faces' affinities 0.3 and 0.4 eV off on average, and up to 0.9 and 1.2; the surface energy is untested."}, "notes": ["The band edges are the crystal's own, and leave out the face's states in the gap.", "The cut breaks 12.7 Cs–S (3.56 to 3.77 Å) bonds per nm², besides 2.5 Cs–O (3.85 Å) and 2.5 H–S (2.22 Å) contacts, for the two new faces together.", "The slab is bare and stoichiometric. A learned potential (PET-OMat) chose its cut and starting positions, from which r²SCAN+rVV10 relaxed it, with its middle held. A reconstruction may have been missed.", "The values leave out spin–orbit coupling.", "The remaining notes are on the crystal's structure and ground state.", "The gap in r²SCAN+rVV10 is typically 20 to 30% too narrow, by our tests."], "values": {"surface_energy_J_per_m2": 0.31, "ionisation_energy_eV": 5.35, "electron_affinity_eV": 2.64, "ionisation_energy_hse06_eV": 5.78, "electron_affinity_hse06_eV": 2.33, "gap_at_face_eV": 2.48, "filled_surface_states_above_valence_top_eV": 0.23, "tensile_surface_stress_averaged_over_directions_N_per_m": 0.3, "outer_atoms_move_out_from_slab_middle_A": {"S": -0.01}}, "structure": {"cell": {"a": 9.788, "b": 9.858, "c": 15.957, "beta": 126.96}, "sites": [["Cs", "4e", 0.0763, 0.0845, 0.4259], ["Cs", "4e", 0.2161, 0.5726, 0.4586], ["Cs", "4e", 0.3987, 0.6344, 0.7952], ["Sb", "4e", 0.2503, 0.2095, 0.7767], ["O", "4e", 0.2701, 0.6533, 0.0963], ["H", "4e", 0.3128, 0.5993, 0.1596], ["H", "4e", 0.366, 0.6564, 0.0916], ["S", "4e", 0.0139, 0.6744, 0.7555], ["S", "4e", 0.2159, 0.1785, 0.1363], ["S", "4e", 0.3776, -0.0031, 0.8023], ["S", "4e", 0.4329, 0.1672, 0.4324]], "relaxed_in": "r²SCAN+rVV10", "starting_structure": "a calculated one from the Materials Project", "slab": {"atoms": 132, "thickness_A": 23.5, "surface_cell": {"a": 9.86, "b": 15.96, "gamma": 90.0}}}, "ground_state": {"method": "r²SCAN+rVV10", "program": "dft", "energy_above_hull_meV_per_atom": 0, "magnetic_order": "none"}, "notes_on_the_results": {"notes": ["Another cut of this face gives 0.26 J/m²."]}, "run_times": {"this_property": ["The learned potential PET-OMat, first guess at the structure, which DFT may not use (44 atoms): 16 s on 4 vCPUs (Intel Xeon).", "The learned potential PET-OMat, screening and relaxations of candidate slabs, 4 runs: from 2.3 min (at most 128 atoms, 1 face) to 13 min (at most 128 atoms, 12 faces) on 16 vCPUs, summing to 24 min.", "r²SCAN+rVV10 relaxation in a fixed cell, 8 runs (4 k-points, cell with vacuum): from 39 s (44 atoms, 7 steps) to 3.7 min (132 atoms, 6 steps) on 16 vCPUs (Intel Xeon), summing to 20 min.", "r²SCAN+rVV10 single point, 15 runs: from 16 s (44 atoms, 18 k-points) to 3.2 min (132 atoms, 6 k-points, cell with vacuum) on 16 vCPUs (Intel Xeon), summing to 17 min.", "r²SCAN+rVV10 single point with band energies, 5 runs: from 16 s (44 atoms, 8 k-points, bands at 1 k-point) to 5.3 min (132 atoms, 6 k-points, bands at 12 k-points, cell with vacuum) on 16 vCPUs (Intel Xeon), summing to 18 min.", "HSE06 single point with band energies (44 atoms, 4 k-points, bands at 2 k-points): 66 s on 32 vCPUs (Intel Xeon).", "HSE06 single point, 4 runs (cell with vacuum): from 1.9 min (44 atoms, 4 k-points) to 5.5 min (88 atoms, 2 k-points) on 16 vCPUs (Intel Xeon), summing to 16 min.", "Together these used 26 vCPU-hours.", "These runs were for 4 cuts of its faces together."]}}